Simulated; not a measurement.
{"formula": "MgTi2Si4O12", "space_group": "P1", "property": "band gap and magnetic moments under pressure", "method": {"name": "r²SCAN+U (U = 1.4 eV on Ti), from cells of slightly less and more volume with the shape and atoms relaxed, at 0 K", "program": "dft", "known_error": "In our tests of r²SCAN on nine mostly stiff crystals without moments, the gap's dE/d ln V was on average 1.0 eV from the measured one and its dE/dP 7 meV per GPa, though a soft crystal's error per GPa can be many times that, and those tests say nothing of a magnet's slopes."}, "notes": ["The remaining notes are on the crystal's structure and ground state.", "r²SCAN+U can choose the wrong magnetic order, or give one to a crystal that really has none.", "A U can give moments to a compound with one d electron that really has none, as it does the metal SrVO₃, and VO₂, whose ions really pair.", "With a U, an order of the d orbitals can distort a crystal far more than it really does."], "caution": "Some of these results are doubtful; see the notes after them.", "values": {"gap_slope_with_pressure_meV_per_GPa": -1.5, "gap_slope_with_log_volume_eV": 0.18, "least_direct_gap_slope_with_log_volume_eV": 0.19, "log_moment_slope_with_log_volume": 0.24, "hydrostatic_bulk_modulus_GPa": 126}, "structure": {"cell": {"a": 5.335, "b": 6.543, "c": 6.618, "alpha": 83.4, "beta": 74.75, "gamma": 74.98}, "sites": [["Mg", "1a", 0, 0, 0], ["Ti", "1a", 0.0081, 0.3862, 0.6228], ["Ti", "1a", 0.4992, 0.1898, 0.8127], ["Si", "1a", 0.0257, 0.894, 0.5185], ["Si", "1a", 0.4766, 0.6588, 0.9368], ["Si", "1a", 0.5221, 0.0667, 0.3397], ["Si", "1a", 0.9707, 0.48, 0.1162], ["O", "1a", 0.0331, 0.6654, 0.632], ["O", "1a", 0.0885, 0.3009, 0.9365], ["O", "1a", 0.1661, 0.6496, 0.0622], ["O", "1a", 0.3161, 0.9138, 0.3752], ["O", "1a", 0.4039, 0.2326, 0.5248], ["O", "1a", 0.4093, 0.9053, 0.8561], ["O", "1a", 0.59, 0.4745, 0.7694], ["O", "1a", 0.5973, 0.1424, 0.0953], ["O", "1a", 0.6829, 0.6232, 0.0863], ["O", "1a", 0.8284, 0.9388, 0.3566], ["O", "1a", 0.9148, 0.0719, 0.6987], ["O", "1a", 0.9622, 0.3699, 0.341]], "relaxed_in": "r²SCAN+U (U = 1.4 eV on Ti)", "starting_structure": "a calculated one from the Materials Project"}, "ground_state": {"method": "r²SCAN+U", "program": "dft", "energy_above_hull_meV_per_atom": 27, "band_gap_eV": 1.57, "magnetic_order": "antiferromagnetic"}, "notes_on_the_results": {"notes": ["With 2% less and more volume (steps of 0.02 in ln V), and the shape and atoms relaxed, in the same magnetic order, the pressure changes by +2.58 and −2.46 GPa, which is a bulk modulus of 126 GPa. Each 1% of volume changes a by 0.27%, b by 0.38% and c by 0.39%, and the angles too.", "The r²SCAN+U gap changes by −4 meV when squeezed and by +3 meV when stretched, so dE/d ln V is 0.18 eV and dE/dP is −1.5 meV per GPa.", "The gap stays direct, so the least direct gap has nearly the same slope.", "The integral of the spin density's size, which is 0.11 μB per atom, changes by −0.48% when squeezed and by +0.47% when stretched, so d ln m/d ln V is 0.24.", "A slope of under 1 eV in the volume is within the method's error, so even its sign is unsure.", "The remaining notes are on the crystal's structure and ground state.", "The crystal's relaxation began in space group C2 with 19 atoms in the primitive cell, and didn't keep that symmetry."]}, "run_times": {"this_property": ["r²SCAN+U relaxation in a fixed cell, 11 runs (38 atoms, 120 k-points, spin-polarised): from 2.0 min (2 steps) to 6.1 min (7 steps) on 16 vCPUs (AMD EPYC), summing to 52 min.", "r²SCAN+U single point with band energies, 3 runs (38 atoms, 120 k-points, spin-polarised): from 1.7 min (bands at 44 k-points) to 1.8 min (bands at 61 k-points) on 16 vCPUs (AMD EPYC), summing to 5.2 min.", "Together these used 15 vCPU-hours."]}}